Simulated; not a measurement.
{"formula": "Rb4Nb2Si8O23", "space_group": "P-1", "property": "orbital make-up of the electronic states", "method": {"name": "r²SCAN, with Löwdin's projections of the states", "program": "our DFT code", "known_error": "In our tests on 61 crystals, our DFT code and VASP agreed within 0.05 eV on a centre and 1 point on a share nine times in ten, but another choice of orbitals often changes a share by 10 to 60% of itself, and typically moves a centre by 0.1 eV, or by 0.3 for an early metal's d and 0.7 for a metal's p."}, "notes": ["Our DFT code projects the states on free atoms' orbitals, made orthogonal by Löwdin's method, and our own script averages over energy, so counts and shares are approximate.", "A shell's centre is the mean energy of the middle 80% of its filled states, over all its element's atoms, and its marks are the means around their 10% and 90% points. Its count includes its share of the bonds, so a formally empty shell has one too.", "What a shell has below the lowest energy that is counted, as in the 2s bands of N, O and F, is left out, so its count can be short.", "Energies are from the valence-band top, and states are counted down to −12 eV, or −17 for Rb 4p. A shell may have gaps between its marks, so its centre is a mean and needn't be a level. Weight in a distant band can pull a mark far out, and the centre too.", "The shares of the highest filled and the lowest empty state are means over any states that are degenerate with them. Those within 0.3 eV can differ, since a flatter band nearby can outweigh that state.", "The rest of the states lies in shells that aren't named, such as most elements' outer s, or in no orbital, as between the atoms. Most metals' empty p shells aren't projected on, so their neighbours' counts and shares take in part of that weight.", "These states are calculated without spin–orbit coupling, which would split Rb 4p.", "The remaining notes are on the crystal's structure and ground state.", "In a wide-gap oxide of Ti, V, Nb, Ta, Mo or W, the gap in r²SCAN is typically 0 to 15% below the measured edge of absorption, by our tests."], "structure": {"cell": {"a": 6.919, "b": 7.794, "c": 11.037, "alpha": 76.36, "beta": 89.03, "gamma": 71.54}, "sites": [["Rb", "2i", 0.291, 0.2792, 0.4934], ["Rb", "2i", 0.3147, 0.2225, 0.1475], ["Nb", "2i", 0.2152, 0.7559, 0.6808], ["Si", "2i", 0.0534, 0.3635, 0.7854], ["Si", "2i", 0.1562, 0.7969, 0.9971], ["Si", "2i", 0.1667, 0.8323, 0.368], ["Si", "2i", 0.4995, 0.302, 0.8046], ["O", "1a", 0, 0, 0], ["O", "2i", 0.0243, 0.5712, 0.7124], ["O", "2i", 0.0221, 0.7498, 0.2996], ["O", "2i", 0.0568, 0.0493, 0.3626], ["O", "2i", 0.0711, 0.6412, 0.0869], ["O", "2i", 0.1751, 0.7657, 0.8605], ["O", "2i", 0.2275, 0.7066, 0.5082], ["O", "2i", 0.293, 0.2455, 0.829], ["O", "2i", 0.3734, 0.8975, 0.6484], ["O", "2i", 0.3792, 0.7735, 0.0578], ["O", "2i", 0.3711, 0.821, 0.2881], ["O", "2i", 0.4567, 0.5191, 0.7451]], "relaxed_in": "r²SCAN", "starting_structure": "a measured one from the Crystallography Open Database"}, "values": {"filled_shells": {"Rb 4p": {"electrons_per_atom": 6.0, "centre_eV": -8.47, "lower_mark_eV": -8.7, "upper_mark_eV": -8.3}, "Nb 4d": {"electrons_per_atom": 2.5, "centre_eV": -3.12, "lower_mark_eV": -5.3, "upper_mark_eV": -1.3}, "Si 3p": {"electrons_per_atom": 0.9, "centre_eV": -4.71, "lower_mark_eV": -7.4, "upper_mark_eV": -1.8}, "O 2p": {"electrons_per_atom": 5.1, "centre_eV": -2.59, "lower_mark_eV": -6.3, "upper_mark_eV": -0.5}}, "shares_within_0.3_eV_of_the_valence_band_top_percent": {"O 2p": 96, "Si 3p": 1, "Nb 4d": 1, "the rest": 2}, "shares_within_0.3_eV_of_the_conduction_band_bottom_percent": {"Nb 4d": 73, "O 2p": 18, "Si 3p": 4, "the rest": 6}, "shares_of_the_highest_filled_state_percent": {"O 2p": 96, "Si 3p": 1, "Nb 4d": 1, "the rest": 2}, "shares_of_the_lowest_empty_state_percent": {"Nb 4d": 73, "O 2p": 15, "Si 3p": 5, "the rest": 7}}, "ground_state": {"method": "r²SCAN", "program": "our DFT code", "energy_above_hull_meV_per_atom": 0, "magnetic_order": "none"}, "notes_on_the_results": {"notes": ["The highest energy at which Rb 4p holds most of the states is −8.23 eV, with no empty range between that and the next filled states."]}, "run_times": {"this_property": ["Our DFT code, r²SCAN single point with density of states (37 atoms, 48 k-points, 432-point k-mesh for the density of states): 2.6 min on 16 vCPUs (AMD EPYC)."]}}